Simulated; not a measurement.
{"formula": "La2O2Te", "space_group": "I4/mmm", "property": "doping limits", "method": {"name": "r²SCAN supercells of the charged native defects, at one k-point, corrected for their size, and set against HSE06's band edges", "program": "VASP 6.6.1, with our DFT code for the band edges and the permittivity, and pydefect 0.10.1 for the correction", "known_error": "Where two crystals' limits differed by 0.75 eV or more, the one with the lower value had reached the higher measured carrier density in 26 of 26 p-type pairs, mostly against three oxides, and 36 of 47 n-type ones, and in wide gaps the limits can be too hopeful by 0.7 eV or more."}, "notes": ["The limits are from vacancies of La, O and Te; interstitial La, O and Te; the antisites O on La, Te on La, La on O and La on Te. Net charges are in brackets, with any spin. With its electrons paired, each is taken at its usual charges, or, if it has none, at growing charges of both signs, up to one that is too great for it, and beyond 4 only as far as its ions' full charges lead. Unpaired electrons are tried where one of those states has a level for them. A listed state needn't be the defect's stable one anywhere in the gap, and at a high charge may include carriers that the host traps beside it. The supercell has 60 atoms, and its images lie 11.7 Å apart. There, at one mean-value k-point, away from Γ, VASP relaxed 74 defect structures with PBEsol, and then, with r²SCAN, each defect's best at each charge that it held. A relaxation stops, often at its first step in the second functional, once it is predicted to gain under 4 meV more in the first or 8 meV in the second, and that gain is counted. One that runs out of steps may have up to 50 meV left. The size correction (after Kumagai and Oba) uses a static permittivity of 16 to 24 by axis.", "A limit is the Fermi level at which the first of these native defects costs nothing, and says nothing of whether a dopant dissolves or is shallow.", "The remaining notes are on the crystal's structure and ground state.", "The gap in r²SCAN is typically 20 to 30% too narrow, by our tests.", "With spin–orbit coupling a gap in r²SCAN is usually too narrow, so it needn't be nearer the real one than the gap without."], "caution": "Some of these results are doubtful; see the notes after them.", "structure": {"cell": {"a": 4.131, "c": 13.159}, "sites": [["La", "4e", 0, 0, 0.3409], ["O", "4d", 0, 0.5, 0.25], ["Te", "2a", 0, 0, 0]], "relaxed_in": "r²SCAN", "starting_structure": "a measured one from the Crystallography Open Database"}, "values": {"host_band_gap_eV": 2.78, "p_type_limit_above_valence_band_eV": -0.25, "n_type_limit_below_conduction_band_eV": -0.76, "growth_for_these_limits": "the best for each doping", "are_only_lower_bounds": true}, "ground_state": {"method": "r²SCAN", "program": "our DFT code", "energy_above_hull_meV_per_atom": 0, "magnetic_order": "none"}, "notes_on_the_results": {"notes": ["Aligned by the mean electrostatic potential, HSE06's valence-band top lies 0.24 eV below r²SCAN's, and its conduction-band bottom 0.06 eV above r²SCAN's, whose gap is 2.47 eV with the supercell's settings. These values leave out spin–orbit coupling, which narrows the ground state's gap by 0.19 eV. The chemical potentials are bounded by the crystal's competing phases, calculated in our DFT code with r²SCAN at 0 K, and by O₂ at 1000 K and 1 bar, with free energies from CODATA and the NIST-JANAF tables. Any lower form of its own formula is ignored.", "p-type limit: −0.25 eV, counted from the valence-band top into the gap, and so inside the band. Only with the Fermi level there would the Te vacancy (2+) cost nothing. In a gap this wide, the error in that edge leaves it open whether p-type doping is hindered. This is in the growth that favours p-type doping most, with chemical potentials, counted from the elements at 0 K, of −6.15 eV for La, −2.10 eV for O and 0.00 eV for Te, in equilibrium with elemental Te and solid La₆TeO₁₂ (structure by analogy).", "In that growth, with the Fermi level at the valence-band top, the formation energies, in the order in which the donors would pin it, are 0.51 eV for the Te vacancy (2+), 0.74 eV for Te on La (+), 1.69 eV for the O vacancy (2+), 6.35 eV for La on Te (5+), 6.86 eV for La on Te (4+, spin 1/2), 8.77 eV for La on O (5+), 2.14 eV for the Te vacancy (+, spin 1/2), 6.63 eV for interstitial La (3+), 9.40 eV for La on O (4+, spin 1/2), 7.77 eV for La on Te (3+, spin 1), 2.63 eV for the O vacancy (+, spin 1/2), 10.30 eV for La on O (3+), 8.05 eV for interstitial La (2+, spin 1/2), 8.91 eV for La on Te (2+, spin 3/2), 11.90 eV for La on O (2+, spin 1/2), 10.30 eV for La on Te (+, spin 2) and 13.67 eV for La on O (+, spin 1). Around the Te vacancy (2+), its 8 nearest La (at first 3.59 Å away) move about 0.1 Å outwards, its 8 nearest O (at first 3.88 Å away) move by under 0.05 Å on average, and its 4 nearest Te (at first 4.13 Å away) move about 0.3 Å inwards.", "n-type limit: −0.76 eV, counted from the conduction-band bottom into the gap, and so inside the band. Only with the Fermi level there would the La vacancy (3−) and La on Te (3−) cost nothing. This is in the growth that favours n-type doping most, with chemical potentials, counted from the elements at 0 K, of 0.00 eV for La, −6.18 eV for O and −4.16 eV for Te, in equilibrium with elemental La.", "In that growth, with the Fermi level at the conduction-band bottom, the formation energies, in the order in which the acceptors would pin it, are 2.29 eV for the La vacancy (3−), 2.29 eV for La on Te (3−), 2.01 eV for interstitial O (2−), 5.55 eV for O on La (5−), 7.35 eV for Te on La (5−), 5.37 eV for La on O (3−), 7.65 eV for Te on La (4−, spin 1/2), 1.91 eV for La on Te (−, spin 1), 5.25 eV for La on O (2−, spin 1/2), 8.27 eV for Te on La (3−), 9.47 eV for O on La (3−), 3.85 eV for interstitial O (−, spin 1/2), 9.33 eV for Te on La (2−, spin 1/2), 5.36 eV for La on O (−), 11.19 eV for Te on La (−) and 15.61 eV for O on La (−). Where a defect costs more at a greater charge, by these energies it never takes that charge with the Fermi level in the gap. For a lower form of O on La (−) there is only a rough estimate from PBEsol, by which it would pin the Fermi level later. Around the La vacancy (3−), its 4 nearest O (at first 2.39 Å away) move about 0.25 Å outwards.", "HSE06 often falls short in a gap this wide. DD-RSH-CAM, a hybrid whose exact exchange follows the crystal's screening in r²SCAN, puts the band edges 3.1 eV apart, by our DFT code and without spin–orbit coupling. In oxides that is often 0.5 eV or more too wide. With its edges in place of HSE06's, the same defects would give a p-type limit of −0.13 eV and an n-type limit of −0.61 eV. In our tests on four oxides and nitrides, published n-type limits lay within about 0.2 eV of DD-RSH-CAM's, and three p-type ones between the two hybrids'.", "O on La (+), Te on La (3+) and Te on La (2+) are left out, since each doesn't hold that charge here, and takes electrons from the valence band or from distant atoms. The Te vacancy (2−), the Te vacancy (−), interstitial Te (2−), interstitial Te (−) and La on Te (2−) are left out, since each doesn't hold that charge here, and gives electrons to the conduction band or to distant atoms. O on La (2−) is left out, since it gave no energy, so a limit may in truth lie deeper in the gap. Whether a defect holds a charge was tested only in PBEsol or r²SCAN, so a state that is left out might be held with the Fermi level between r²SCAN's band edge and HSE06's. Both limits lie beyond r²SCAN's own band edges, so such a state could pin the Fermi level sooner. One of the runs for each of O on La (3−) and O on La (5−) gave no usable energy, so a cheaper form may have been missed. Far inside a band, a charge state that wasn't calculated can form first. So may one that the defect doesn't hold at the band's edge. Such a limit can therefore be too hopeful, by up to about 1 eV."]}, "run_times": {"this_property": ["Our DFT code, r²SCAN single point (5 atoms, 100 k-points): 5 s on 4 vCPUs (AMD EPYC).", "Our DFT code, HSE06 single point with band energies (5 atoms, 147 k-points, bands at 4 k-points): 54 s on 16 vCPUs (AMD EPYC).", "Our DFT code, r²SCAN single point with band energies (5 atoms, 147 k-points, bands at 4 k-points): 6 s on 4 vCPUs (AMD EPYC).", "Our DFT code, r²SCAN DFPT Γ-point phonons, permittivity and Born charges with their ground state (5 atoms, 147 k-points, further k-points of its own for the field's response): 46 s on 4 vCPUs (AMD EPYC).", "pydefect, finite-size charge corrections, 111 runs: 2 to 5 s each on 4 vCPUs, summing to 3.9 min.", "Our DFT code, r²SCAN DFPT permittivity and Born charges with their ground state (5 atoms, 147 k-points, further k-points of its own for the field's response): 31 s on 4 vCPUs (AMD EPYC).", "Our DFT code, RPA@r²SCAN dielectric matrix at one q-point with its ground state (5 atoms, 9 k-points, 1,008 empty bands, 150 eV screening cutoff): 8 s on 16 vCPUs (AMD EPYC).", "Our DFT code, DD-RSH-CAM single point (5 atoms, 147 k-points): 26 s on 16 vCPUs (AMD EPYC).", "Our DFT code, DD-RSH-CAM's screened stand-in single point with band energies (5 atoms, 147 k-points, bands at 4 k-points): 47 s on 16 vCPUs (AMD EPYC).", "Its runs, timed or not, include those on the perfect crystal, and any on an element, but not those behind its hull of competing phases."]}}